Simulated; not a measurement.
{"fragment": "PF3", "formula": "PF3", "covered_by": "CN*, 2 in the cell, or 2.0 a nm²", "face": "Rh(111)", "about": "Part of a network of reactions for the thermal atomic layer deposition of Rh on itself. The slab was cut from the crystal at rev-vdW-DF2's lattice (a = 3.811 Å), and is 6.6 Å thick, with its lowest 50% of atoms held. In rev-vdW-DF2's tests of this slab with Cl, CO and an adatom, a finer k-mesh than the energies' moved an energy of adsorption by up to 0.01 eV (0.6%), a wider cell (where the site was the same) by 0.04 eV (2.1%), and more held layers by 0.06 eV (3.0%), where the percentages are of those energies' mean size. The clean slab has no moment in rev-vdW-DF2, but r²SCAN+rVV10 has a magnetic state that is 3 meV an atom lower, which isn't used.", "method": "Plane-wave PAW DFT in our DFT code. rev-vdW-DF2 made the structures and vibrations, from starts that learned potentials proposed, and r²SCAN+rVV10, optB88-vdW and RPBE are single points on those structures. optB88-vdW is close kin to rev-vdW-DF2, so their agreement shows little. RPBE has no dispersion, so it binds large fragments too weakly, to the slab and to each other. A star marks what is adsorbed. Energies are electronic, with no zero-point energy unless they say so. PET-MAD ran with D3 dispersion. The slab is Rh64, with its lowest 32 atoms held, in a cell of 1.01 nm² by 22.5 Å, with a dipole correction. Its k-mesh is 2×2 shifted for structures and 3×3 shifted for energies, which are extrapolated from a Gaussian smearing of 0.2 eV. Each energy had a search for lower electronic states. rev-vdW-DF2's also tested for a magnet, and the other methods have spin only where it found one. In a bond or a structure the slab's atoms are marked (s) and the layer's (l), and z is from the slab's highest atom under the layer alone. Atoms count as bonded within 1.22 times the sum of their covalent radii plus 0.1 Å, and hollows of different stacking aren't told apart. Wavenumbers are with the slab held still, so by the reduced mass the stretch of a bond to one of its atoms is too low, by up to about half where that atom is much the lighter. The layer is held still too, so the stretch of a heavy atom's bond to one of its light atoms can be several times too low. The layer's copies are spectators, and whatever the equation names is added to them. Every structure has that same count, which stay whole on the slab but are arranged anew, and its energy is taken against the layer alone, as its own search arranged it, which needn't be the lowest way. What is added can squeeze the spectators into the rest of a small cell, which can cost more than on a wide face at this coverage. Only a metal atom that is added, bare or in a complex, may bond to spectators, and not if one of its ligands is their like. Any other bond to one counts as another species, and so as another step. Whether such a layer would form, or last at a process's temperature, isn't tested here.", "the_layer_alone_in_rev-vdW-DF2": {"copies_by_their_bonds": {"C to 3 Rh; N to 2 Rh": 2}}, "known_errors": ["Against 9 binding energies of H, O and small molecules on Ru, Rh and Ir, derived from measurements, the mean absolute error was 0.33 eV (29% of the mean size) in rev-vdW-DF2, 0.49 (43%) in r²SCAN+rVV10, 0.33 (29%) in optB88-vdW and 0.29 (25%) in RPBE. In rev-vdW-DF2, all of them were too strong. RPBE's error is mostly that of NH₃ and two alkanes, which it binds too weakly or not at all. In rev-vdW-DF2, 7 differences between them of over 0.2 eV (0.61 on average) were 25% off, and 100% had the right sign. So rev-vdW-DF2 missed our pass mark (0.2 eV and 25%, with differences under 50% off and 85% right in sign). Trends between faces are barely tested. No measured case had a halogen, a precursor or a large ligand, or was on Mo or a compound.", "That check is of clean faces. Among spectators only two values were checked, water's binding among O on Ru and CO's barrier to burning among O on Rh (with 0.44 of a layer, against the measured 0.5), and the mean absolute error was 0.18 eV (20% of the mean size) in rev-vdW-DF2, 0.33 (37%) in r²SCAN+rVV10, 0.18 (21%) in optB88-vdW and 0.27 (30%) in RPBE. These are too few for a pass.", "A lower arrangement may exist. A fragment that is no step's reactant has seldom had such a start.", "Of 161 random states and tops on covered faces, a search twice as long from another seed found one lower by over 0.1 eV for 29 (18%), by 1.12 eV at most, and only a higher one for 25. It found one for 1 of the 2 that had none.", "In 14 random cases with no spin in the narrower cells, VASP's r²SCAN+rVV10 gave the saddles' heights over their two ends within 0.008 eV of this program's on average (1.0% of their mean size), and 0.04 eV at worst."], "search": "The learned potential PET-MAD relaxed 56 starts, and then 32 changes to the lowest. Some were set aside, as it broke up (2 starts). Another learned potential relaxed the lowest again. DFT relaxed 5 of the proposed structures.", "reaction": "PF3(g) → PF3*", "its_energy_eV": {"covered": {"rev-vdW-DF2": -1.79, "r²SCAN+rVV10": -2.26, "optB88-vdW": -1.79, "RPBE": -1.13, "range": "1.13 eV, 65% of their mean size (0.47 eV without RPBE)", "signs": "agree"}, "clean": {"rev-vdW-DF2": -1.81, "r²SCAN+rVV10": -2.28, "optB88-vdW": -1.81, "RPBE": -1.2}}, "rise_from_the_clean_face_eV": {"rev-vdW-DF2": 0.03, "r²SCAN+rVV10": 0.02, "optB88-vdW": 0.02, "RPBE": 0.07, "range": "0.05 eV, of values near zero (0.01 eV without RPBE)", "signs": "too near zero to tell"}, "in_rev-vdW-DF2": {"bonded": "P to 1 Rh", "bonded_on_the_clean_face": "P to 1 Rh", "bonds_to_the_slab_Å": {"P2–Rh(s)": [2.14]}, "own_bonds_Å": {"F1–P2": 1.57, "P2–F3": 1.57, "P2–F4": 1.57}, "bader_charge_e": 0.11, "bader_charges_e": {"F1": -0.79, "P2": 2.49, "F3": -0.8, "F4": -0.79}, "work_function_eV": {"the_layer_alone": 5.87, "with_it": 5.86}, "wavenumbers_cm-1": "24 36 37 183 185 206 348 348 494 822 831 834", "to_the_nearest_spectators_Å": ["P2–N(l) 4.09", "F4–C(l) 4.55"], "structure_Å": "F1 0.00 0.00 3.02; P2 0.71 1.18 2.25; F3 0.05 2.38 3.03; F4 2.09 1.14 3.02; Rh(s) 0.73 1.18 0.11; N(l) 2.72 -2.37 1.90; C(l) 6.12 2.45 1.37"}, "run_times": ["a search for a fragment's layers with the learned potential PET-MAD (96 atoms): 2,444 s on 16 vCPUs (AMD EPYC).", "anneals by molecular dynamics, and relaxations with a learned potential, and not DFT (68 atoms): 172 s on one shared H100.", "relaxations with a learned potential, and not DFT, 2 runs (68 to 72 atoms): 2 to 3 s each on one shared H100.", "rev-vdW-DF2 relaxation of a slab in our DFT code, 9 runs (68 to 72 atoms): 48 to 335 s each on 16 vCPUs (AMD EPYC, Intel Xeon).", "rev-vdW-DF2 single point on a slab in our DFT code, with a search for lower electronic states, 3 runs (68 to 72 atoms): 26 to 303 s each on 16 vCPUs (AMD EPYC).", "a search for a fragment's poses with the learned potential PET-MAD (68 atoms): 585 s on 16 vCPUs (AMD EPYC).", "a search for a fragment's poses among spectators with the learned potential PET-MAD (72 atoms): 270 s on 16 vCPUs (Intel Xeon).", "r²SCAN+rVV10 single point on a slab in our DFT code, with a search for lower electronic states, 2 runs (68 to 72 atoms): 99 to 361 s each on 16 vCPUs (AMD EPYC, Intel Xeon).", "optB88-vdW single point on a slab in our DFT code, with a search for lower electronic states, 2 runs (68 to 72 atoms): 40 to 47 s each on 16 vCPUs (AMD EPYC).", "RPBE single point on a slab in our DFT code, with a search for lower electronic states, 2 runs (68 to 72 atoms): 29 to 69 s each on 16 vCPUs (AMD EPYC).", "rev-vdW-DF2 force constants of an adsorbate by finite differences in our DFT code (72 atoms): 396 s on 16 vCPUs (Intel Xeon)."]}